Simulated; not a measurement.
{"material": "Ni on H-terminated diamond(001)", "family": "contacts to diamond", "design": {"semiconductor": "diamond", "face": "(001)", "contact": "Ni", "termination": "H"}, "name": "Ni on H-terminated diamond(001)", "semiconductor": "diamond", "semiconductor_face": "(001)", "contact": "Ni", "contact_structure": "fcc", "contact_space_group": "Fm-3m", "spin": "collinear, started from parallel moments", "terminating_element": "H", "segregated_element": null, "method": "Periodic cells of alternating semiconductor and contact, each with two interfaces and its own orientation of the contact, which takes the strain. The learned potential PET-MAD chose each cell's endings and arrangement. Our DFT code then relaxed all but the semiconductor's middle in r²SCAN (PAW, 480 eV). A barrier joins r²SCAN's Fermi level to the bulk's HSE06 band edges through the electrostatic potential in that middle, with spin–orbit coupling in the valence edge. It and the interface energy are means of the cell's two interfaces. The interface energy is against the bulk semiconductor and the strained contact, whose strain energy is r²SCAN's, at the chemical potentials given, which are in the middle of any range that is left free, and against the pure element for any added atoms. What any stress in that crystal adds to their difference is taken out. The comparison with measurements doesn't test that strain energy. The interface energy with no reservoir has each cell at the potentials that favour it least, of those that the two crystals allow. A relaxation has settled once its forces are under 0.12 eV/Å and the next step promises under 0.03 eV, or once they are under 0.35 eV/Å and two steps have gained under 0.03 eV.", "check_against_measurements": {"summary": "This method failed its comparison with measurements on such contacts. Against published hole barriers of 38 contacts on bare or terminated diamond, it was 0.62 eV off (root mean square), and 0.31 eV too high on average. The difference between two contacts or terminations was 0.66 eV off, which ties with the 0.67 eV of predicting none. Compounds and interface energies are unchecked. That comparison came before terminated faces were made to keep their order, and a rerun of most of those cases was no better. The calculated gap is 5.30 eV, against a measured 5.47 (as quoted by Baumann and Nemanich, Journal of Applied Physics 83, 2072, 1998). So these values are this method's, and aren't known to be a real contact's.", "properties": {}}, "notes": ["every interface is clean and at 0 K; the search lets the outer 3 to 4 Å of each crystal mix, which for a reactive metal can take up most or all of the contact, as that may be only 11 Å thick", "the search is short and can miss the lowest arrangement, and the barriers have no image lowering or band bending", "the k-mesh is shifted to leave out the zone's centre, so states at a band's very edge aren't sampled; a negative barrier means that the Fermi level lies in the band, and its size is rough", "VASP supplied the band edges' small steps from the k-mesh to the true extrema, and the spin–orbit shift", "each face has one terminating atom for each of its outer atoms, and the search favoured arrangements that keep that layer on it under the contact"], "caution": "Some of these results are doubtful; see the notes after them.", "electron_barrier_eV": 4.85, "hole_barrier_eV": 0.45, "hse06_band_gap_eV": 5.3, "interface_energy_J_per_m2": 2.59, "interface_energy_with_no_reservoir_J_per_m2": 2.59, "values_are": "means over the cells", "cells_without_a_result": 0, "barrier_standard_error_eV": 0.1, "barrier_standard_error_is": "from the 0.14 eV by which such a contact's cells usually scatter", "chemical_potentials_against_the_elements_eV": {"C": 0.0, "Ni": 0.0}, "cells": [{"contact_face": "(100)", "contact_strains_percent": [2.4, 2.4], "area_angstrom2": 25.4, "formula": "C88H8Ni32", "electron_barrier_eV": 4.81, "hole_barrier_eV": 0.49, "interface_energy_J_per_m2": 2.57, "k_mesh": [6, 6, 1], "largest_force_eV_per_angstrom": 0.309, "relaxation_settled": true, "thickest_mixed_layer_angstrom": 0.0, "contact_atoms": 32, "contact_atoms_over_3.6_angstrom_from_the_semiconductors": 24, "structure_from_the_learned_potential": {"lattice_angstrom": [[5.035, 0.0, 0.0], [0.0, 5.035, 0.0], [2.518, -1.27, 36.65]], "species": ["Ni", "Ni", "Ni", "Ni", "Ni", "Ni", "Ni", "Ni", "H", "H", "H", "H", "C", "C", "C", "C", "C", "C", "C", "C", "C", "C", "C", "C", "C", "C", "C", "C", "C", "C", "C", "C", "C", "C", "C", "C", "C", "C", "C", "C", "C", "C", "C", "C", "C", "C", "C", "C", "C", "C", "C", "C", "C", "C", "C", "C", "C", "C", "C", "C", "C", "C", "C", "C", "C", "C", "C", "C", "C", "C", "C", "C", "C", "C", "C", "C", "C", "C", "C", "C", "C", "C", "C", "C", "C", "C", "C", "C", "C", "C", "C", "C", "C", "C", "C", "C", "C", "C", "C", "C", "H", "H", "H", "H", "Ni", "Ni", "Ni", "Ni", "Ni", "Ni", "Ni", "Ni", "Ni", "Ni", "Ni", "Ni", "Ni", "Ni", "Ni", "Ni", "Ni", "Ni", "Ni", "Ni", "Ni", "Ni", "Ni", "Ni"], "cartesian_positions_angstrom": [[1.246, 5.036, -14.607], [3.763, 5.036, -14.607], [1.246, 2.519, -14.602], [3.763, 2.519, -14.602], [5.024, 1.253, -13.008], [2.506, 1.253, -13.007], [5.024, 3.783, -13.006], [2.506, 3.783, -13.007], [5.05, 1.272, -10.738], [-0.001, 3.75, -10.726], [2.523, 1.284, -10.726], [2.52, 3.752, -10.738], [5.038, 1.704, -9.72], [2.52, 1.716, -9.708], [5.038, 3.314, -9.709], [2.519, 3.327, -9.716], [1.256, 1.35, -8.908], [1.26, 3.686, -8.905], [3.782, 1.35, -8.904], [3.779, 3.681, -8.907], [1.26, 5.036, -8.095], [3.778, 5.03, -8.095], [3.776, 2.517, -7.916], [1.26, 2.518, -7.919], [5.037, -0.002, -7.172], [2.517, 0.003, -7.168], [2.516, 2.519, -7.065], [0.003, 2.518, -7.068], [5.033, 3.792, -6.228], [2.52, 3.792, -6.225], [2.519, 1.247, -6.225], [-0.003, 1.243, -6.227], [3.776, 1.245, -5.335], [3.778, 3.791, -5.335], [1.257, 3.794, -5.34], [1.257, 1.245, -5.339], [1.258, 2.52, -4.458], [3.778, 2.518, -4.454], [3.776, 0.0, -4.444], [1.259, 5.037, -4.445], [2.518, 2.518, -3.561], [2.518, 0.0, -3.561], [0.0, 2.518, -3.561], [0.0, 0.0, -3.561], [2.518, 3.777, -2.67], [2.518, 1.259, -2.67], [0.0, 3.777, -2.67], [0.0, 1.259, -2.67], [3.777, 1.259, -1.78], [3.777, 3.777, -1.78], [1.259, 1.259, -1.78], [1.259, 3.777, -1.78], [3.777, 2.518, -0.89], [3.777, 5.036, -0.89], [1.259, 2.518, -0.89], [1.259, 5.036, -0.89], [0.0, 0.0, 0.0], [0.0, 2.518, 0.0], [2.518, 0.0, 0.0], [2.518, 2.518, 0.0], [0.0, 1.259, 0.89], [0.0, 3.777, 0.89], [2.518, 1.259, 0.89], [2.518, 3.777, 0.89], [1.259, 3.777, 1.78], [1.259, 1.259, 1.78], [3.777, 3.777, 1.78], [3.777, 1.259, 1.78], [1.259, 0.0, 2.67], [1.259, 2.518, 2.67], [3.777, 0.0, 2.67], [3.777, 2.518, 2.67], [2.518, 2.518, 3.561], [2.518, 0.0, 3.561], [5.036, 2.518, 3.561], [5.036, 0.0, 3.561], [-0.002, 3.789, 4.447], [-0.003, 1.246, 4.448], [2.517, 1.246, 4.449], [2.514, 3.79, 4.449], [3.775, 1.246, 5.34], [1.256, 1.243, 5.335], [3.774, 3.793, 5.338], [1.256, 3.79, 5.338], [3.773, 2.519, 6.174], [1.256, 2.517, 6.17], [1.256, 5.036, 6.282], [3.776, 5.033, 6.286], [5.032, 2.516, 7.023], [2.516, 2.522, 7.027], [5.034, -0.003, 7.204], [2.516, 5.039, 7.209], [5.032, 1.354, 8.016], [5.03, 3.679, 8.017], [2.518, 3.684, 8.016], [2.514, 1.358, 8.016], [1.256, 1.714, 8.819], [3.774, 3.324, 8.822], [3.775, 1.714, 8.824], [1.252, 3.323, 8.82], [3.778, 3.757, 9.84], [1.258, 1.28, 9.837], [3.768, 1.281, 9.842], [1.251, 3.752, 9.84], [3.767, 3.776, 12.141], [3.767, 1.245, 12.141], [1.249, 3.775, 12.141], [1.249, 1.245, 12.141], [2.505, 2.51, 13.737], [5.023, 2.51, 13.737], [2.505, 5.028, 13.742], [5.023, 5.028, 13.742], [3.764, 1.252, 15.403], [3.764, 3.768, 15.403], [1.246, 1.252, 15.403], [1.246, 3.768, 15.403], [2.505, 5.027, 17.063], [2.505, 2.51, 17.063], [5.023, 5.027, 17.063], [5.023, 2.51, 17.063], [1.246, 3.768, 18.722], [1.246, 1.25, 18.722], [3.764, 3.768, 18.722], [3.764, 1.25, 18.722], [5.022, 2.508, 20.382], [5.022, 5.027, 20.382], [2.504, 2.508, 20.382], [2.504, 5.027, 20.382]]}, "structure_relaxed_in_r2scan": {"lattice_angstrom": [[5.035, 0.0, 0.0], [0.0, 5.035, 0.0], [2.518, -1.269, 36.84]], "species": ["Ni", "Ni", "Ni", "Ni", "Ni", "Ni", "Ni", "Ni", "H", "H", "H", "H", "C", "C", "C", "C", "C", "C", "C", "C", "C", "C", "C", "C", "C", "C", "C", "C", "C", "C", "C", "C", "C", "C", "C", "C", "C", "C", "C", "C", "C", "C", "C", "C", "C", "C", "C", "C", "C", "C", "C", "C", "C", "C", "C", "C", "C", "C", "C", "C", "C", "C", "C", "C", "C", "C", "C", "C", "C", "C", "C", "C", "C", "C", "C", "C", "C", "C", "C", "C", "C", "C", "C", "C", "C", "C", "C", "C", "C", "C", "C", "C", "C", "C", "C", "C", "C", "C", "C", "C", "H", "H", "H", "H", "Ni", "Ni", "Ni", "Ni", "Ni", "Ni", "Ni", "Ni", "Ni", "Ni", "Ni", "Ni", "Ni", "Ni", "Ni", "Ni", "Ni", "Ni", "Ni", "Ni", "Ni", "Ni", "Ni", "Ni"], "cartesian_positions_angstrom": [[1.248, 5.039, -14.668], [3.766, 5.039, -14.668], [1.248, 2.522, -14.66], [3.766, 2.522, -14.66], [5.025, 1.256, -13.049], [2.507, 1.256, -13.049], [5.025, 3.787, -13.049], [2.507, 3.787, -13.048], [5.033, 1.278, -10.728], [-0.001, 3.753, -10.722], [2.518, 1.281, -10.729], [2.512, 3.762, -10.722], [5.034, 1.708, -9.714], [2.515, 1.71, -9.715], [5.035, 3.328, -9.706], [2.513, 3.33, -9.709], [1.258, 1.352, -8.908], [1.257, 3.694, -8.902], [3.773, 1.353, -8.91], [3.772, 3.692, -8.908], [1.254, 5.042, -8.098], [3.772, 5.041, -8.103], [3.776, 2.521, -7.916], [1.255, 2.519, -7.914], [5.029, 0.001, -7.172], [2.515, 0.001, -7.175], [2.516, 2.52, -7.066], [-0.003, 2.519, -7.064], [5.033, 3.791, -6.226], [2.516, 3.793, -6.228], [2.517, 1.245, -6.229], [-0.001, 1.245, -6.227], [3.775, 1.242, -5.338], [3.774, 3.79, -5.337], [1.258, 3.792, -5.338], [1.259, 1.245, -5.339], [1.259, 2.518, -4.454], [3.776, 2.516, -4.454], [3.776, -0.002, -4.443], [1.259, 5.037, -4.444], [2.518, 2.518, -3.561], [2.518, 0.0, -3.561], [0.0, 2.518, -3.561], [0.0, 0.0, -3.561], [2.518, 3.777, -2.67], [2.518, 1.259, -2.67], [0.0, 3.777, -2.67], [0.0, 1.259, -2.67], [3.777, 1.259, -1.78], [3.777, 3.777, -1.78], [1.259, 1.259, -1.78], [1.259, 3.777, -1.78], [3.777, 2.518, -0.89], [3.777, 5.036, -0.89], [1.259, 2.518, -0.89], [1.259, 5.036, -0.89], [0.0, 0.0, 0.0], [0.0, 2.518, 0.0], [2.518, 0.0, 0.0], [2.518, 2.518, 0.0], [0.0, 1.259, 0.89], [0.0, 3.777, 0.89], [2.518, 1.259, 0.89], [2.518, 3.777, 0.89], [1.259, 3.777, 1.78], [1.259, 1.259, 1.78], [3.777, 3.777, 1.78], [3.777, 1.259, 1.78], [1.259, 0.0, 2.67], [1.259, 2.518, 2.67], [3.777, 0.0, 2.67], [3.777, 2.518, 2.67], [2.518, 2.518, 3.561], [2.518, 0.0, 3.561], [5.036, 2.518, 3.561], [5.036, 0.0, 3.561], [-0.001, 3.79, 4.447], [-0.001, 1.245, 4.447], [2.517, 1.245, 4.447], [2.517, 3.79, 4.447], [3.776, 1.243, 5.336], [1.258, 1.244, 5.336], [3.775, 3.789, 5.337], [1.258, 3.789, 5.336], [3.776, 2.516, 6.176], [1.259, 2.516, 6.175], [1.259, 5.034, 6.284], [3.777, 5.034, 6.285], [5.036, 2.518, 7.025], [2.517, 2.516, 7.026], [5.036, -0.004, 7.212], [2.517, 5.032, 7.212], [5.035, 1.345, 8.016], [5.034, 3.686, 8.021], [2.517, 3.686, 8.021], [2.517, 1.344, 8.017], [1.258, 1.712, 8.818], [3.774, 3.328, 8.828], [3.776, 1.708, 8.818], [1.259, 3.33, 8.829], [3.772, 3.764, 9.841], [1.256, 1.28, 9.832], [3.778, 1.277, 9.833], [1.26, 3.767, 9.841], [3.767, 3.779, 12.089], [3.767, 1.246, 12.089], [1.249, 3.778, 12.089], [1.249, 1.246, 12.089], [2.508, 2.512, 13.698], [5.025, 2.512, 13.698], [2.508, 5.03, 13.707], [5.026, 5.03, 13.707], [3.766, 1.254, 15.406], [3.766, 3.77, 15.406], [1.249, 1.254, 15.406], [1.249, 3.77, 15.406], [2.508, 5.029, 17.094], [2.508, 2.512, 17.095], [5.025, 5.029, 17.094], [5.025, 2.512, 17.095], [1.249, 3.771, 18.78], [1.249, 1.253, 18.779], [3.766, 3.771, 18.78], [3.766, 1.253, 18.779], [5.025, 2.511, 20.469], [5.025, 5.031, 20.469], [2.507, 2.511, 20.469], [2.507, 5.031, 20.469]]}}, {"contact_face": "(100)", "contact_strains_percent": [-3.5, -3.5], "area_angstrom2": 50.7, "formula": "C184H16Ni72", "electron_barrier_eV": 4.89, "hole_barrier_eV": 0.41, "interface_energy_J_per_m2": 2.61, "k_mesh": [4, 4, 1], "largest_force_eV_per_angstrom": 0.269, "relaxation_settled": true, "thickest_mixed_layer_angstrom": 0.0, "contact_atoms": 72, "contact_atoms_over_3.6_angstrom_from_the_semiconductors": 72, "structure_from_the_learned_potential": {"lattice_angstrom": [[5.035, 5.035, 0.0], [-5.035, 5.035, 0.0], [-0.846, -0.754, 39.133]], "species": ["Ni", "Ni", "Ni", "Ni", "Ni", "Ni", "Ni", "Ni", "Ni", "Ni", "Ni", "Ni", "Ni", "Ni", "Ni", "Ni", "Ni", "Ni", "H", "H", "H", "H", "H", "H", "H", "H", "C", "C", "C", "C", "C", "C", "C", "C", "C", "C", "C", "C", "C", "C", "C", "C", "C", "C", "C", "C", "C", "C", "C", "C", "C", "C", "C", "C", "C", "C", "C", "C", "C", "C", "C", "C", "C", "C", "C", "C", "C", "C", "C", "C", "C", "C", "C", "C", "C", "C", "C", "C", "C", "C", "C", "C", "C", "C", "C", "C", "C", "C", "C", "C", "C", "C", "C", "C", "C", "C", "C", "C", "C", "C", "C", "C", "C", "C", "C", "C", "C", "C", "C", "C", "C", "C", "C", "C", "C", "C", "C", "C", "C", "C", "C", "C", "C", "C", "C", "C", "C", "C", "C", "C", "C", "C", "C", "C", "C", "C", "C", "C", "C", "C", "C", "C", "C", "C", "C", "C", "C", "C", "C", "C", "C", "C", "C", "C", "C", "C", "C", "C", "C", "C", "C", "C", "C", "C", "C", "C", "C", "C", "C", "C", "C", "C", "C", "C", "C", "C", "C", "C", "C", "C", "C", "C", "C", "C", "C", "C", "C", "C", "C", "C", "C", "C", "C", "C", "C", "C", "C", "C", "C", "C", "C", "C", "C", "C", "C", "C", "C", "C", "C", "C", "H", "H", "H", "H", "H", "H", "H", "H", "Ni", "Ni", "Ni", "Ni", "Ni", "Ni", "Ni", "Ni", "Ni", "Ni", "Ni", "Ni", "Ni", "Ni", "Ni", "Ni", "Ni", "Ni", "Ni", "Ni", "Ni", "Ni", "Ni", "Ni", "Ni", "Ni", "Ni", "Ni", "Ni", "Ni", "Ni", "Ni", "Ni", "Ni", "Ni", "Ni", "Ni", "Ni", "Ni", "Ni", "Ni", "Ni", "Ni", "Ni", "Ni", "Ni", "Ni", "Ni", "Ni", "Ni", "Ni", "Ni", "Ni", "Ni"], "cartesian_positions_angstrom": [[1.474, 7.45, -15.028], [-1.884, 7.449, -15.027], [-0.204, 2.414, -15.025], [-3.563, 5.768, -15.025], [3.154, 5.77, -15.024], [1.473, 4.093, -15.024], [-1.881, 4.093, -15.024], [-0.206, 9.128, -15.023], [-0.205, 5.769, -15.023], [1.477, 5.774, -13.284], [-1.879, 2.415, -13.286], [1.476, 2.412, -13.289], [-1.881, 5.771, -13.282], [-3.559, 4.088, -13.284], [-0.204, 7.449, -13.286], [-0.203, 0.735, -13.276], [3.152, 4.089, -13.279], [-0.2, 4.09, -13.272], [2.525, 6.269, -10.723], [-2.513, 3.805, -10.72], [0.005, 3.806, -10.73], [0.005, 1.224, -10.73], [2.517, 3.806, -10.726], [0.01, 6.269, -10.724], [0.003, 8.836, -10.723], [-2.512, 6.266, -10.72], [2.52, 5.842, -9.713], [-2.511, 4.231, -9.71], [0.003, 4.231, -9.717], [0.004, 0.801, -9.717], [0.006, 5.843, -9.714], [2.522, 4.232, -9.714], [0.004, 9.263, -9.714], [-2.512, 5.84, -9.709], [3.782, 6.198, -8.904], [-1.252, 3.872, -8.903], [1.262, 6.2, -8.903], [-1.253, 6.197, -8.9], [-3.772, 3.872, -8.904], [1.263, 3.872, -8.907], [3.78, 3.87, -8.905], [-3.776, 6.199, -8.905], [-1.255, 2.518, -8.092], [-1.257, 7.554, -8.091], [1.263, 7.554, -8.094], [1.264, 2.518, -8.095], [-1.259, 5.033, -7.913], [3.777, 5.032, -7.915], [1.261, 5.035, -7.914], [-3.775, 5.035, -7.913], [0.004, 2.519, -7.167], [0.005, 7.551, -7.167], [2.52, 7.555, -7.168], [-2.516, 7.557, -7.167], [-0.001, 5.033, -7.066], [5.035, 5.035, -7.064], [-2.514, 5.033, -7.065], [2.521, 5.033, -7.063], [0.0, 6.307, -6.229], [0.003, 3.763, -6.229], [0.003, 1.275, -6.225], [-2.518, 6.31, -6.228], [0.001, 8.795, -6.229], [2.518, 3.759, -6.222], [-2.518, 3.762, -6.226], [2.518, 6.31, -6.227], [-1.256, 6.306, -5.34], [1.257, 6.307, -5.339], [1.256, 3.762, -5.341], [-1.257, 1.273, -5.34], [-1.256, 8.797, -5.339], [1.261, 1.274, -5.336], [-1.254, 3.762, -5.342], [1.257, 8.796, -5.34], [3.776, 5.035, -4.457], [-1.259, 5.034, -4.455], [-3.775, 5.033, -4.455], [1.258, 5.032, -4.455], [1.259, 7.553, -4.444], [-1.259, 2.518, -4.446], [-1.259, 7.552, -4.445], [1.26, 2.521, -4.445], [0.0, 0.0, -3.561], [0.0, 2.518, -3.561], [-2.518, 2.518, -3.561], [-2.518, 5.036, -3.561], [2.518, 2.518, -3.561], [2.518, 5.036, -3.561], [0.0, 5.036, -3.561], [0.0, 7.553, -3.561], [0.0, 1.259, -2.67], [0.0, 3.777, -2.67], [-2.518, 3.777, -2.67], [-2.518, 6.294, -2.67], [2.518, 3.777, -2.67], [2.518, 6.294, -2.67], [0.0, 6.294, -2.67], [0.0, 8.812, -2.67], [-3.777, 3.777, -1.78], [1.259, 1.259, -1.78], [-1.259, 1.259, -1.78], [-1.259, 3.777, -1.78], [-1.259, 6.294, -1.78], [3.777, 3.777, -1.78], [1.259, 3.777, -1.78], [1.259, 6.294, -1.78], [-3.777, 5.036, -0.89], [1.259, 2.518, -0.89], [-1.259, 2.518, -0.89], [-1.259, 5.036, -0.89], [-1.259, 7.553, -0.89], [3.777, 5.036, -0.89], [1.259, 5.036, -0.89], [1.259, 7.553, -0.89], [-2.518, 2.518, 0.0], [-2.518, 5.036, 0.0], [0.0, 0.0, 0.0], [0.0, 2.518, 0.0], [0.0, 5.036, 0.0], [0.0, 7.553, 0.0], [2.518, 2.518, 0.0], [2.518, 5.036, 0.0], [-2.518, 3.777, 0.89], [-2.518, 6.294, 0.89], [0.0, 1.259, 0.89], [0.0, 3.777, 0.89], [0.0, 6.294, 0.89], [0.0, 8.812, 0.89], [2.518, 3.777, 0.89], [2.518, 6.294, 0.89], [-1.259, 1.259, 1.78], [-1.259, 3.777, 1.78], [-3.777, 3.777, 1.78], [1.259, 1.259, 1.78], [1.259, 3.777, 1.78], [1.259, 6.294, 1.78], [-1.259, 6.294, 1.78], [3.777, 3.777, 1.78], [-1.259, 2.518, 2.67], [-1.259, 5.036, 2.67], [-3.777, 5.036, 2.67], [1.259, 2.518, 2.67], [1.259, 5.036, 2.67], [1.259, 7.553, 2.67], [-1.259, 7.553, 2.67], [3.777, 5.036, 2.67], [0.0, 0.0, 3.561], [0.0, 2.518, 3.561], [-2.518, 2.518, 3.561], [-2.518, 5.036, 3.561], [2.518, 2.518, 3.561], [2.518, 5.036, 3.561], [0.0, 5.036, 3.561], [0.0, 7.553, 3.561], [-2.517, 6.293, 4.446], [2.52, 6.294, 4.446], [2.522, 3.778, 4.441], [-2.518, 3.776, 4.442], [-0.0, 1.26, 4.451], [0.001, 8.811, 4.454], [-0.0, 3.775, 4.455], [-0.001, 6.295, 4.455], [-3.765, 6.296, 5.334], [-1.275, 3.777, 5.337], [3.765, 6.296, 5.339], [1.273, 6.295, 5.337], [3.763, 3.774, 5.335], [-3.761, 3.776, 5.337], [-1.272, 6.297, 5.339], [1.278, 3.774, 5.332], [1.273, 7.554, 6.225], [1.274, 2.518, 6.223], [-3.757, 5.037, 6.223], [3.759, 5.032, 6.219], [-1.271, 2.521, 6.225], [1.272, 5.033, 6.223], [-1.274, 7.555, 6.222], [-1.274, 5.035, 6.218], [0.001, 2.518, 7.06], [-0.004, 5.033, 7.06], [5.035, 5.038, 7.058], [-0.002, 7.554, 7.061], [-2.518, 7.553, 7.166], [-2.519, 2.519, 7.164], [2.518, 5.036, 7.164], [-2.511, 5.035, 7.163], [-0.004, 3.775, 7.913], [-0.001, 1.262, 7.906], [-0.002, 6.294, 7.906], [-0.005, 8.813, 7.91], [2.516, 6.294, 8.089], [2.52, 3.778, 8.089], [-2.523, 6.292, 8.09], [-2.517, 3.778, 8.09], [-1.162, 1.263, 8.895], [1.165, 3.776, 8.9], [1.156, 1.263, 8.898], [-1.166, 8.816, 8.9], [-1.166, 6.295, 8.897], [-1.168, 3.777, 8.904], [1.162, 8.81, 8.895], [1.159, 6.299, 8.894], [0.803, 2.519, 9.716], [-0.811, 7.556, 9.704], [-0.808, 2.518, 9.708], [0.802, 5.039, 9.703], [4.221, 5.038, 9.704], [0.802, 7.555, 9.711], [-4.235, 5.034, 9.705], [-0.811, 5.038, 9.711], [1.23, 2.526, 10.724], [-1.241, 7.555, 10.712], [-1.229, 2.523, 10.72], [3.794, 5.036, 10.712], [1.229, 5.032, 10.711], [-3.81, 5.024, 10.716], [1.221, 7.555, 10.724], [-1.236, 5.037, 10.722], [-1.053, 5.02, 13.369], [-1.053, 1.664, 13.379], [-1.054, 8.377, 13.378], [-4.407, 5.02, 13.378], [2.306, 5.021, 13.381], [0.629, 3.342, 13.38], [0.628, 6.7, 13.38], [-2.73, 6.699, 13.381], [-2.73, 3.341, 13.381], [0.624, 5.02, 15.119], [3.983, 5.02, 15.12], [-1.053, 6.698, 15.12], [-1.053, 3.343, 15.12], [-2.731, 5.02, 15.121], [0.625, 1.663, 15.122], [0.624, 8.378, 15.122], [2.304, 3.342, 15.123], [2.304, 6.699, 15.123], [-4.41, 5.02, 16.923], [-2.732, 3.342, 16.923], [-1.053, 1.663, 16.923], [-1.053, 8.377, 16.923], [0.625, 6.698, 16.922], [2.304, 5.02, 16.923], [-2.732, 6.698, 16.923], [-1.053, 5.02, 16.923], [0.625, 3.342, 16.922], [0.626, 8.376, 18.717], [2.304, 6.698, 18.716], [3.983, 5.019, 18.716], [-1.053, 6.698, 18.717], [0.626, 5.019, 18.717], [2.304, 3.341, 18.717], [-2.731, 5.019, 18.717], [-1.053, 3.341, 18.717], [0.626, 1.662, 18.716], [0.626, 6.697, 20.514], [2.305, 5.018, 20.514], [-1.052, 8.375, 20.514], [-1.052, 5.019, 20.514], [0.626, 3.34, 20.514], [-2.731, 6.697, 20.514], [-2.731, 3.34, 20.514], [-1.052, 1.661, 20.513], [-4.41, 5.018, 20.514], [0.627, 5.018, 22.308], [2.305, 3.339, 22.307], [-1.052, 6.696, 22.307], [-1.051, 3.339, 22.307], [0.626, 1.66, 22.307], [-2.73, 5.017, 22.307], [2.306, 6.696, 22.307], [3.984, 5.017, 22.307], [0.627, 8.374, 22.308]]}, "structure_relaxed_in_r2scan": {"lattice_angstrom": [[5.035, 5.035, 0.0], [-5.035, 5.035, 0.0], [-0.849, -0.754, 39.26]], "species": ["Ni", "Ni", "Ni", "Ni", "Ni", "Ni", "Ni", "Ni", "Ni", "Ni", "Ni", "Ni", "Ni", "Ni", "Ni", "Ni", "Ni", "Ni", "H", "H", "H", "H", "H", "H", "H", "H", "C", "C", "C", "C", "C", "C", "C", "C", "C", "C", "C", "C", "C", "C", "C", "C", "C", "C", "C", "C", "C", "C", "C", "C", "C", "C", "C", "C", "C", "C", "C", "C", "C", "C", "C", "C", "C", "C", "C", "C", "C", "C", "C", "C", "C", "C", "C", "C", "C", "C", "C", "C", "C", "C", "C", "C", "C", "C", "C", "C", "C", "C", "C", "C", "C", "C", "C", "C", "C", "C", "C", "C", "C", "C", "C", "C", "C", "C", "C", "C", "C", "C", "C", "C", "C", "C", "C", "C", "C", "C", "C", "C", "C", "C", "C", "C", "C", "C", "C", "C", "C", "C", "C", "C", "C", "C", "C", "C", "C", "C", "C", "C", "C", "C", "C", "C", "C", "C", "C", "C", "C", "C", "C", "C", "C", "C", "C", "C", "C", "C", "C", "C", "C", "C", "C", "C", "C", "C", "C", "C", "C", "C", "C", "C", "C", "C", "C", "C", "C", "C", "C", "C", "C", "C", "C", "C", "C", "C", "C", "C", "C", "C", "C", "C", "C", "C", "C", "C", "C", "C", "C", "C", "C", "C", "C", "C", "C", "C", "C", "C", "C", "C", "C", "C", "H", "H", "H", "H", "H", "H", "H", "H", "Ni", "Ni", "Ni", "Ni", "Ni", "Ni", "Ni", "Ni", "Ni", "Ni", "Ni", "Ni", "Ni", "Ni", "Ni", "Ni", "Ni", "Ni", "Ni", "Ni", "Ni", "Ni", "Ni", "Ni", "Ni", "Ni", "Ni", "Ni", "Ni", "Ni", "Ni", "Ni", "Ni", "Ni", "Ni", "Ni", "Ni", "Ni", "Ni", "Ni", "Ni", "Ni", "Ni", "Ni", "Ni", "Ni", "Ni", "Ni", "Ni", "Ni", "Ni", "Ni", "Ni", "Ni"], "cartesian_positions_angstrom": [[1.476, 7.452, -15.096], [-1.882, 7.452, -15.095], [-0.202, 2.416, -15.095], [-3.56, 5.772, -15.095], [3.155, 5.773, -15.095], [1.476, 4.096, -15.095], [-1.88, 4.096, -15.095], [-0.204, 9.131, -15.095], [-0.203, 5.773, -15.095], [1.476, 5.777, -13.34], [-1.88, 2.417, -13.338], [1.476, 2.416, -13.34], [-1.882, 5.774, -13.338], [-3.559, 4.092, -13.34], [-0.204, 7.452, -13.339], [-0.203, 0.739, -13.337], [3.152, 4.094, -13.338], [-0.201, 4.094, -13.336], [2.517, 6.266, -10.735], [-2.512, 3.811, -10.734], [-0.003, 3.802, -10.725], [0.005, 1.231, -10.73], [2.524, 3.808, -10.738], [-0.01, 6.268, -10.726], [-0.001, 8.843, -10.731], [-2.51, 6.27, -10.74], [2.521, 5.846, -9.721], [-2.518, 4.231, -9.721], [0.0, 4.229, -9.713], [0.002, 0.805, -9.718], [0.0, 5.844, -9.714], [2.521, 4.231, -9.725], [-0.0, 9.261, -9.717], [-2.515, 5.846, -9.728], [3.778, 6.204, -8.912], [-1.262, 3.864, -8.914], [1.263, 6.203, -8.912], [-1.261, 6.205, -8.914], [-3.775, 3.87, -8.911], [1.266, 3.87, -8.915], [3.775, 3.869, -8.913], [-3.772, 6.202, -8.915], [-1.258, 2.517, -8.103], [-1.259, 7.555, -8.106], [1.259, 7.554, -8.105], [1.259, 2.519, -8.109], [-1.265, 5.034, -7.922], [3.775, 5.036, -7.922], [1.26, 5.036, -7.922], [-3.784, 5.036, -7.92], [0.002, 2.512, -7.179], [-0.001, 7.554, -7.181], [2.518, 7.554, -7.181], [-2.518, 7.554, -7.182], [-0.001, 5.037, -7.076], [5.031, 5.033, -7.068], [-2.525, 5.036, -7.069], [2.518, 5.036, -7.068], [0.004, 6.31, -6.235], [0.001, 3.762, -6.238], [-0.0, 1.271, -6.23], [-2.518, 6.312, -6.233], [0.003, 8.795, -6.232], [2.52, 3.76, -6.231], [-2.515, 3.761, -6.233], [2.522, 6.312, -6.233], [-1.256, 6.309, -5.345], [1.262, 6.313, -5.343], [1.258, 3.762, -5.342], [-1.257, 1.275, -5.339], [-1.255, 8.798, -5.34], [1.259, 1.274, -5.341], [-1.256, 3.761, -5.342], [1.261, 8.796, -5.341], [3.776, 5.036, -4.456], [-1.259, 5.036, -4.458], [-3.776, 5.035, -4.458], [1.258, 5.039, -4.459], [1.259, 7.554, -4.443], [-1.259, 2.519, -4.444], [-1.259, 7.552, -4.447], [1.26, 2.518, -4.445], [0.0, 0.0, -3.561], [0.0, 2.518, -3.561], [-2.518, 2.518, -3.561], [-2.518, 5.036, -3.561], [2.518, 2.518, -3.561], [2.518, 5.036, -3.561], [0.0, 5.036, -3.561], [0.0, 7.553, -3.561], [0.0, 1.259, -2.67], [0.0, 3.777, -2.67], [-2.518, 3.777, -2.67], [-2.518, 6.294, -2.67], [2.518, 3.777, -2.67], [2.518, 6.294, -2.67], [0.0, 6.294, -2.67], [0.0, 8.812, -2.67], [-3.777, 3.777, -1.78], [1.259, 1.259, -1.78], [-1.259, 1.259, -1.78], [-1.259, 3.777, -1.78], [-1.259, 6.294, -1.78], [3.777, 3.777, -1.78], [1.259, 3.777, -1.78], [1.259, 6.294, -1.78], [-3.777, 5.036, -0.89], [1.259, 2.518, -0.89], [-1.259, 2.518, -0.89], [-1.259, 5.036, -0.89], [-1.259, 7.553, -0.89], [3.777, 5.036, -0.89], [1.259, 5.036, -0.89], [1.259, 7.553, -0.89], [-2.518, 2.518, 0.0], [-2.518, 5.036, 0.0], [0.0, 0.0, 0.0], [0.0, 2.518, 0.0], [0.0, 5.036, 0.0], [0.0, 7.553, 0.0], [2.518, 2.518, 0.0], [2.518, 5.036, 0.0], [-2.518, 3.777, 0.89], [-2.518, 6.294, 0.89], [0.0, 1.259, 0.89], [0.0, 3.777, 0.89], [0.0, 6.294, 0.89], [0.0, 8.812, 0.89], [2.518, 3.777, 0.89], [2.518, 6.294, 0.89], [-1.259, 1.259, 1.78], [-1.259, 3.777, 1.78], [-3.777, 3.777, 1.78], [1.259, 1.259, 1.78], [1.259, 3.777, 1.78], [1.259, 6.294, 1.78], [-1.259, 6.294, 1.78], [3.777, 3.777, 1.78], [-1.259, 2.518, 2.67], [-1.259, 5.036, 2.67], [-3.777, 5.036, 2.67], [1.259, 2.518, 2.67], [1.259, 5.036, 2.67], [1.259, 7.553, 2.67], [-1.259, 7.553, 2.67], [3.777, 5.036, 2.67], [0.0, 0.0, 3.561], [0.0, 2.518, 3.561], [-2.518, 2.518, 3.561], [-2.518, 5.036, 3.561], [2.518, 2.518, 3.561], [2.518, 5.036, 3.561], [0.0, 5.036, 3.561], [0.0, 7.553, 3.561], [-2.516, 6.294, 4.446], [2.516, 6.295, 4.444], [2.523, 3.777, 4.447], [-2.515, 3.776, 4.442], [-0.0, 1.26, 4.462], [0.003, 8.812, 4.46], [0.002, 3.777, 4.455], [0.003, 6.294, 4.454], [-3.759, 6.295, 5.344], [-1.272, 3.776, 5.339], [3.757, 6.298, 5.344], [1.274, 6.299, 5.342], [3.765, 3.777, 5.346], [-3.756, 3.776, 5.342], [-1.27, 6.297, 5.342], [1.276, 3.778, 5.341], [1.275, 7.554, 6.236], [1.278, 2.519, 6.234], [-3.758, 5.035, 6.231], [3.762, 5.038, 6.233], [-1.272, 2.521, 6.234], [1.28, 5.039, 6.231], [-1.271, 7.554, 6.238], [-1.273, 5.035, 6.233], [0.002, 2.521, 7.069], [0.004, 5.034, 7.067], [5.039, 5.035, 7.069], [0.003, 7.556, 7.077], [-2.516, 7.549, 7.185], [-2.516, 2.519, 7.18], [2.52, 5.038, 7.182], [-2.517, 5.042, 7.18], [-0.002, 3.777, 7.922], [0.003, 1.261, 7.92], [0.004, 6.291, 7.92], [0.002, 8.816, 7.926], [2.518, 6.297, 8.104], [2.519, 3.777, 8.105], [-2.514, 6.292, 8.113], [-2.514, 3.78, 8.1], [-1.167, 1.259, 8.911], [1.167, 3.776, 8.911], [1.169, 1.258, 8.916], [-1.167, 8.817, 8.914], [-1.162, 6.297, 8.915], [-1.168, 3.776, 8.914], [1.173, 8.816, 8.913], [1.17, 6.297, 8.912], [0.802, 2.518, 9.717], [-0.81, 7.558, 9.722], [-0.813, 2.516, 9.722], [0.806, 5.037, 9.714], [4.23, 5.038, 9.723], [0.805, 7.557, 9.717], [-4.225, 5.036, 9.726], [-0.809, 5.036, 9.72], [1.227, 2.518, 10.728], [-1.234, 7.559, 10.734], [-1.234, 2.512, 10.735], [3.809, 5.042, 10.735], [1.228, 5.04, 10.726], [-3.802, 5.041, 10.74], [1.227, 7.56, 10.73], [-1.232, 5.034, 10.734], [-1.054, 5.02, 13.356], [-1.053, 1.663, 13.358], [-1.053, 8.377, 13.358], [-4.405, 5.02, 13.358], [2.305, 5.02, 13.359], [0.629, 3.341, 13.359], [0.628, 6.698, 13.359], [-2.73, 6.7, 13.359], [-2.73, 3.34, 13.359], [0.626, 5.02, 15.115], [3.985, 5.02, 15.114], [-1.051, 6.698, 15.115], [-1.051, 3.341, 15.115], [-2.73, 5.02, 15.115], [0.627, 1.663, 15.115], [0.626, 8.377, 15.115], [2.306, 3.342, 15.115], [2.306, 6.698, 15.115], [-4.408, 5.02, 16.936], [-2.73, 3.341, 16.936], [-1.052, 1.663, 16.936], [-1.052, 8.377, 16.936], [0.627, 6.698, 16.936], [2.305, 5.02, 16.936], [-2.73, 6.698, 16.936], [-1.052, 5.02, 16.936], [0.627, 3.341, 16.936], [0.627, 8.377, 18.738], [2.305, 6.698, 18.738], [3.984, 5.02, 18.738], [-1.052, 6.698, 18.738], [0.627, 5.02, 18.738], [2.305, 3.341, 18.738], [-2.73, 5.02, 18.738], [-1.052, 3.341, 18.738], [0.627, 1.663, 18.738], [0.627, 6.698, 20.542], [2.305, 5.02, 20.541], [-1.052, 8.377, 20.541], [-1.052, 5.02, 20.541], [0.627, 3.341, 20.541], [-2.73, 6.698, 20.542], [-2.73, 3.341, 20.541], [-1.052, 1.663, 20.541], [-4.409, 5.02, 20.541], [0.627, 5.02, 22.344], [2.305, 3.341, 22.344], [-1.052, 6.698, 22.343], [-1.051, 3.341, 22.344], [0.627, 1.662, 22.343], [-2.73, 5.02, 22.344], [2.306, 6.698, 22.343], [3.984, 5.02, 22.344], [0.627, 8.376, 22.344]]}}], "notes_on_the_results": {"notes": ["at hole barriers under 0.59 eV the Fermi level is inside r²SCAN's own valence band, whose holes may hold the barrier up", "the learned potential has no spin; in r²SCAN the moments were started parallel, and some may have turned over; no other start was tried, though another order may lie lower, and the real crystal may be antiferromagnetic or nonmagnetic"]}, "run_times": ["structure search with the learned potential PET-MAD, 2 runs (128 to 272 atoms): 1,711 to 1,786 s each on 16 vCPUs (AMD EPYC).", "r²SCAN relaxation in our DFT code, 2 runs (128 to 272 atoms): 332 to 525 s each on 16 vCPUs (AMD EPYC).", "r²SCAN single point in our DFT code (128 atoms): 3,751 s on 16 vCPUs (Intel Xeon).", "r²SCAN single point in our DFT code (272 atoms): 3,499 s on 60 vCPUs (AMD EPYC).", "r²SCAN relaxation of the bulk contact, strained and unstrained, in our DFT code, 2 runs (1 atoms): 35 to 109 s each on 4 vCPUs (AMD EPYC, Intel Xeon)."]}